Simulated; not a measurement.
{"title": "Next cycle's ligand exchange, on β-Si₃N₄(0001) with 6.0 NH₂ and 6.0 NH per nm²: first SiCl₄ binds at N–H and loses Cl as HCl; then NH₃ replaces the grafted group's Cl with NH₂, releasing HCl (three times); and in this step WF₆ binds at the grafted group's N–H and loses F as HF", "sort": "next cycle's ligand exchange", "process": "Steps of this sort occur in a precursor's half-cycle of atomic layer deposition. These molecules and this surface are one of many combinations that were calculated for comparison, and need not be a working process.", "equation": "Si–N–H* + WF₆ → Si–N–WF₅* + HF", "notation": "A star marks what is bound to the surface. The atoms before a grafted atom count the surface's hydrogens that its ligands have taken, and it may be bonded to more.", "surface": "β-Si₃N₄(0001) with 6.0 NH₂ and 6.0 NH per nm², carrying the product of N–H* + SiCl₄ → N–SiCl₃* + HCl, and then of N–SiCl₃* + NH₃ → N–SiCl₂(NH₂)* + HCl, and then of N–SiCl₂(NH₂)* + NH₃ → N–SiCl(NH₂)₂* + HCl, and then of N–SiCl(NH₂)₂* + NH₃ → N–Si(NH₂)₃* + HCl. Its Si atom is bonded to one NH of the face's own", "molecules": ["SiCl₄, silicon tetrachloride", "NH₃, ammonia", "WF₆, tungsten hexafluoride", "HF, hydrogen fluoride"], "series": [{"series": "on β-Si₃N₄(0001) with 6.0 NH₂ and 6.0 NH per nm², at a grafted M–NH₂: WF₆ binds at N–H and loses F as HF", "what_changes": "the hydroxide or amide that is grafted beneath", "here": "Si(NH₂)₃"}], "method": {"slab": "The slab was cut from the bulk crystal, with five atomic planes. Its lowest layers are held at the bulk's places, and their cut bonds are capped with H. Its top was annealed with the learned potential PET-MAD-S 1.6, and r²SCAN+rVV10 then chose among several forms. The cell has r²SCAN+rVV10's own lattice constants. The crystal's own narrow channels run straight through the slab, to its held back. For this record DFT relaxed all but the 60 held atoms of the slab's 168 (Si₄₆N₇₂H₅₀), in a periodic cell of 13.16 by 13.16 Å at 120° (1.50 nm²) that is 27.5 Å high. Any DFT that went into making the slab beforehand, as for its lattice constants, was done in our DFT code, another plane-wave PAW code.", "dft": "Plane-wave PAW DFT in VASP 6.6.1, with a cutoff of 500 eV, the Γ point alone, Gaussian smearing of 0.01 eV and a dipole correction. Each gas is one molecule in a box, at the same cutoff. The PAW datasets are VASP's F_GW_new, H_GW, N_GW_new, Si and W_sv_GW, whose projectors are applied in real space on slabs. Structures were converged on r²SCAN+rVV10's own forces, to 0.03 eV/Å unless a doubt says otherwise, by our optimiser, in which a learned potential only chooses the next point. Each energy is then a single point from a fresh start, with its total moment held at a whole number. Where a closed shell on a slab had orbitals that polarise easily, or a narrow gap, a start with opposed moments was tried too, and a triplet if that won, if the gap was narrow or, in r²SCAN+rVV10, if one atom had filled and empty levels close together. A molecule with a small gap was tried at other total moments. Other methods began from r²SCAN+rVV10's moments, and on a slab kept an open shell's total. The lowest state is given, and that search can miss a lower one. The values in HSE06-D3(BJ), rev-vdW-DF2 and RPBE are such single points on r²SCAN+rVV10's structures, and not those methods' own minima or saddles. RPBE has no dispersion term, so can put a state that dispersion binds, as it does a large adsorbed molecule, far too high. Short launches in RPBE start each run, seed its spins, and print the charges of r²SCAN+rVV10's orbitals, which they then hold still. Their energies and forces, of which VASP can warn, aren't used.", "search": "Paths were searched with the potential PET-MAD (PET-MAD-S 1.6, learned from r²SCAN without spin), with D3(BJ) added. From 24 choices of reacting atoms it relaxed 288 poses with the bonds half made, tried to climb from 33 of them to saddles, and drove the bonds from 20 other starts, and found 50 paths, repeats included. The choices were of these sorts: at an NH₂ bonded to one Si, with that group's own hydrogen; at an NH₂ bonded to one Si, with the proton brought to an NH₂ bonded to one Si; at an NH₂ bonded to one Si, with the proton brought to an NH bonded to two Si. A second learned potential made 192 further searches for saddles and relaxed 200 poses of the adsorbed gas. The path that is given began as the second potential's proposal. 8 of the lowest paths were then tried in DFT. The record gives one that runs downhill from the gas if there is one, and otherwise the lowest, preferring those without side reactions. Each saddle has a negative curvature in DFT, and was followed down on both sides. A lower path, or another reaction altogether, may exist. Any barrier between the gas and the path's start wasn't searched for in DFT.", "clusters": "A value “on a cluster” is the slab's in HSE06-D3(BJ), plus the named method's less HSE06-D3(BJ)'s on H14F6N4Si3W, which is cut from each structure around the reacting atoms, with H on its 7 cut bonds. A gas is its own cluster. Those runs are PySCF's, all-electron and scalar-relativistic (X2C), with density fitting and no counterpoise correction. The functionals are in x2c-TZVPPall with added diffuse functions, and the VV10 and rVV10 terms are evaluated on densities that were converged without them. Whatever the cluster leaves out, such as most of a molecule's binding by dispersion, stays the hybrid's. As a test of the cut, the change from r²SCAN+rVV10 to HSE06-D3(BJ) in the barrier differs by 0.02 eV between cluster and slab, or 2% of that value. In six other cases, ωB97M-V's values on a cluster lay a mean 0.07 eV (6%) from its values on the whole slab in our DFT code, mostly binding more, and 0.19 eV (25%) for one adsorption.", "zero_point_terms": "They are harmonic, from the vibrations of 14 atoms at and around the reacting bonds, with all the others held. Each is for r²SCAN+rVV10's own states, and needn't suit a method whose value is between others. DFT's are from central differences of 0.03 Å, which soften the turning of an X–H, so that a free H₂'s or HF's reads up to about 200i cm⁻¹. "}, "known_errors": ["This sort of step missed our check against measurements. Against 4 measured apparent activation energies, of silanes with silica's OH and of water with Al–CH₃, with zero-point terms added, r²SCAN+rVV10 was off by 0.27 eV on average (31% of their mean size), and too low in 2. On the same structures the error was 0.26 eV (30%) in HSE06-D3(BJ), 0.28 eV (33%) in rev-vdW-DF2, 0.48 eV (56%) in RPBE. Of 5 differences over 0.3 eV between those cases, r²SCAN+rVV10 had the right sign in 3, and was off by 0.45 eV (55%) on average. One reference was measured in supercritical CO₂, and one is our slope through two measured rates. No barrier of a metal precursor, or on a nitride, was checked. As a rough test of energies, one molecule's ligand exchanges in r²SCAN+rVV10 released this share of a whole cycle's measured heat, which includes the film's condensation: 72% for Al₂O₃. These checks, and any counts of repeated searches, are from calculations in our DFT code, another code. On our DFT code's structures for 81 cases, VASP's barriers and energies differed from that code's by a mean 0.016 eV in r²SCAN+rVV10 (1.4% of their mean size), by 0.009 eV or less in HSE06-D3(BJ) and RPBE (under 1%), and by 0.031 eV in rev-vdW-DF2 (3%). In the 38 quickest of 64 cases that were repeated whole, r²SCAN+rVV10's values differed by a median 0.013 eV (1%). But three of those searches ended with another path or site, and had values up to fourfold, or 1.5 eV, apart.", "In 97 random steps of this kind, searched with one potential, a second search with twice the tries found a path more than 0.1 eV lower, or one with no barrier, in 16, where barriers averaged 0.9 eV. Three slower ones hadn't ended, and neither search can find a mechanism that wasn't among its routes.", "In our DFT code, a finer k-mesh moved barriers and reaction energies by under 0.01 eV on average (under 1%), and by 0.17 eV at most.", "Energies are electronic ones, extrapolated to no smearing, with no zero-point, thermal or entropy terms and no spin–orbit coupling. They hold for this slab and coverage, and the slab's size wasn't varied for this case."], "reacting_bonds": {"site_and_mechanism": "at an NH₂ bonded to one Si, with the proton brought to an NH bonded to two Si (as the search began, since a pair that it drew together doesn't meet on the path)", "bonds_to_form": ["W169–N166"], "bonds_to_break": ["N166–H168", "W169–F171"], "pairs_that_the_search_drew_together": ["H168–F171", "H168–N134"]}, "outcome": "One saddle was found on the path. The path's largest rise is from the adsorbed complex to the products apart.", "values": [{"quantity": "barrier", "definition": "The energy of the saddle less that of the adsorbed complex. The path itself starts 0.30 eV above the latter, and no barrier between those two was calculated.", "eV": {"r²SCAN+rVV10": 1.18, "HSE06-D3(BJ)": 1.13, "rev-vdW-DF2": 1.02, "RPBE": 0.57, "ωB97M-V on a cluster": 1.25}, "agreement": "The slab's 3 methods with dispersion span 0.16 eV, or 14% of r²SCAN+rVV10's value.", "zero_point_term_to_add_eV": {"r²SCAN+rVV10": -0.15}}, {"quantity": "saddle's energy from the gas", "definition": "The energy of the saddle less that of the reactants apart. It's negative where the saddle lies below the gas's level.", "eV": {"r²SCAN+rVV10": -0.03, "HSE06-D3(BJ)": 0.08, "rev-vdW-DF2": 0.13, "RPBE": 1.28, "ωB97M-V on a cluster": 0.12}, "agreement": "The slab's 3 methods with dispersion lie on both sides of zero, and span 0.16 eV. ωB97M-V on a cluster has the opposite sign to r²SCAN+rVV10.", "zero_point_term_to_add_eV": {"r²SCAN+rVV10": -0.05}}, {"quantity": "reverse barrier", "definition": "The energy of the saddle less that of the path's end.", "eV": {"r²SCAN+rVV10": 0.47, "HSE06-D3(BJ)": 0.62, "rev-vdW-DF2": 0.51, "RPBE": 0.68, "ωB97M-V on a cluster": 0.57}, "agreement": "The slab's 3 methods with dispersion span 0.15 eV, or 32% of r²SCAN+rVV10's value.", "zero_point_term_to_add_eV": {"r²SCAN+rVV10": -0.05}}, {"quantity": "largest rise", "definition": "Each method's own largest rise from one state to a later one, between the reactants and the products, among the states that it calculated. In r²SCAN+rVV10 it's from the adsorbed complex to the products apart.", "eV": {"r²SCAN+rVV10": 1.24, "HSE06-D3(BJ)": 1.13, "rev-vdW-DF2": 1.02, "RPBE": 1.28, "ωB97M-V on a cluster": 1.25}, "agreement": "The slab's 3 methods with dispersion span 0.22 eV, or 18% of r²SCAN+rVV10's value.", "zero_point_term_to_add_eV": {"r²SCAN+rVV10": -0.18}}, {"quantity": "adsorption energy", "definition": "The energy of the adsorbed complex less that of the reactants apart. It's negative where the gas binds, before it reacts. Only places near the reacting sites were searched.", "eV": {"r²SCAN+rVV10": -1.21, "HSE06-D3(BJ)": -1.04, "rev-vdW-DF2": -0.89, "RPBE": 0.7, "ωB97M-V on a cluster": -1.13}, "agreement": "The slab's 3 methods with dispersion agree on the sign, and span 0.32 eV, or 26% of r²SCAN+rVV10's value. RPBE, without dispersion, has the opposite sign to r²SCAN+rVV10.", "zero_point_term_to_add_eV": {"r²SCAN+rVV10": 0.11}}, {"quantity": "reaction energy", "definition": "The energy of the products apart less that of the reactants apart. It's negative where the step releases energy. The surface after was relaxed from this path's end, and may not be in its lowest form.", "eV": {"r²SCAN+rVV10": 0.03, "HSE06-D3(BJ)": -0.1, "rev-vdW-DF2": 0.11, "RPBE": 0.82, "ωB97M-V on a cluster": -0.05}, "agreement": "The slab's 3 methods with dispersion disagree on the sign, and span 0.21 eV.", "zero_point_term_to_add_eV": {"r²SCAN+rVV10": -0.07}}, {"quantity": "reaction energy before anything leaves", "definition": "The energy of the path's end less that of the reactants apart.", "eV": {"r²SCAN+rVV10": -0.5, "HSE06-D3(BJ)": -0.53, "rev-vdW-DF2": -0.38, "RPBE": 0.59, "ωB97M-V on a cluster": -0.45}, "agreement": "The slab's 3 methods with dispersion agree on the sign, and span 0.15 eV, or 30% of r²SCAN+rVV10's value. RPBE, without dispersion, has the opposite sign to r²SCAN+rVV10.", "zero_point_term_to_add_eV": {"r²SCAN+rVV10": 0.0}}, {"quantity": "desorption energy of what leaves", "definition": "The energy of the products apart less that of the path's end. It includes the surface's relaxation afterwards, and no barrier to it was searched for.", "eV": {"r²SCAN+rVV10": 0.52, "HSE06-D3(BJ)": 0.44, "rev-vdW-DF2": 0.49, "RPBE": 0.22, "ωB97M-V on a cluster": 0.4}, "agreement": "The slab's 3 methods with dispersion agree on the sign, and span 0.08 eV, or 15% of r²SCAN+rVV10's value. RPBE, without dispersion, has the same sign as r²SCAN+rVV10.", "zero_point_term_to_add_eV": {"r²SCAN+rVV10": -0.08}}], "rate_constants": {"about": "log₁₀ of rates in s⁻¹ over one saddle at one site, by harmonic transition-state theory. Each takes its method's energies, and r²SCAN+rVV10's quantum vibrations of the atoms that the zero-point terms cover, with those under 50 cm⁻¹ raised to that. The spread is that of the methods with dispersion. It isn't the whole error, since tunnelling, other paths, anharmonic motion and the other atoms' entropy are left out. None is given where a barrier is too low for the theory, or from a molecule that the method binds by under 3kT. They haven't been checked against measurements, and aren't rates of growth or etching.", "tables": [{"of": "From the gas over the saddle. It's for a free site and an ideal gas at 1 Torr, and holds while adsorbed molecules mostly desorb again. None is given where they would mostly fill the site.", "rates": [{"celsius": 100, "log10_per_second": {"r²SCAN+rVV10": null, "HSE06-D3(BJ)": -1.2, "rev-vdW-DF2": -1.8, "RPBE": -17.3, "ωB97M-V on a cluster": null}}, {"celsius": 200, "log10_per_second": {"r²SCAN+rVV10": 0.2, "HSE06-D3(BJ)": -1.1, "rev-vdW-DF2": -1.5, "RPBE": -13.8, "ωB97M-V on a cluster": -1.5}, "spread_in_decades": 1.7}, {"celsius": 300, "log10_per_second": {"r²SCAN+rVV10": 0.1, "HSE06-D3(BJ)": -0.9, "rev-vdW-DF2": -1.4, "RPBE": -11.4, "ωB97M-V on a cluster": -1.3}, "spread_in_decades": 1.5}, {"celsius": 400, "log10_per_second": {"r²SCAN+rVV10": 0.0, "HSE06-D3(BJ)": -0.9, "rev-vdW-DF2": -1.2, "RPBE": -9.8, "ωB97M-V on a cluster": -1.1}, "spread_in_decades": 1.2}]}, {"of": "From the adsorbed complex over the saddle. The molecule can desorb instead, so this doesn't rank gases by how readily they react.", "rates": [{"celsius": 100, "log10_per_second": {"r²SCAN+rVV10": -1.0, "HSE06-D3(BJ)": -0.2, "rev-vdW-DF2": 1.2, "RPBE": null, "ωB97M-V on a cluster": -1.9}, "spread_in_decades": 3.1}, {"celsius": 200, "log10_per_second": {"r²SCAN+rVV10": 2.0, "HSE06-D3(BJ)": 2.6, "rev-vdW-DF2": 3.7, "RPBE": null, "ωB97M-V on a cluster": 1.3}, "spread_in_decades": 2.4}, {"celsius": 300, "log10_per_second": {"r²SCAN+rVV10": 4.0, "HSE06-D3(BJ)": 4.5, "rev-vdW-DF2": 5.4, "RPBE": null, "ωB97M-V on a cluster": 3.4}, "spread_in_decades": 2.0}, {"celsius": 400, "log10_per_second": {"r²SCAN+rVV10": 5.4, "HSE06-D3(BJ)": 5.8, "rev-vdW-DF2": 6.5, "RPBE": null, "ωB97M-V on a cluster": 4.9}, "spread_in_decades": 1.6}]}, {"of": "Backwards from the path's end over the saddle. The molecule can desorb instead, so this doesn't rank gases by how readily they react.", "rates": [{"celsius": 100, "log10_per_second": {"r²SCAN+rVV10": 6.4, "HSE06-D3(BJ)": 4.4, "rev-vdW-DF2": 5.8, "RPBE": 3.5, "ωB97M-V on a cluster": 5.0}, "spread_in_decades": 2.0}, {"celsius": 200, "log10_per_second": {"r²SCAN+rVV10": 7.6, "HSE06-D3(BJ)": 6.0, "rev-vdW-DF2": 7.1, "RPBE": 5.3, "ωB97M-V on a cluster": 6.5}, "spread_in_decades": 1.6}, {"celsius": 300, "log10_per_second": {"r²SCAN+rVV10": 8.4, "HSE06-D3(BJ)": 7.0, "rev-vdW-DF2": 8.0, "RPBE": 6.5, "ωB97M-V on a cluster": 7.4}, "spread_in_decades": 1.4}, {"celsius": 400, "log10_per_second": {"r²SCAN+rVV10": 8.9, "HSE06-D3(BJ)": 7.8, "rev-vdW-DF2": 8.6, "RPBE": null, "ωB97M-V on a cluster": 8.1}, "spread_in_decades": 1.1}]}]}, "notes": ["A separate search over sites and conformers found no product of this equation alone that lies more than 0.05 eV below this path's.", "HSE06-D3(BJ)'s exact exchange is on VASP's coarser grid (PRECFOCK = Fast). "], "states": {"about": "All of these are r²SCAN+rVV10's, unless a key names another method. An atom's number is its place in the cell, and a bonded neighbour is any atom within about 1.3 times the sum of the covalent radii, which at a saddle can be a mere contact. Energies count from the surface before the step, with any arriving gas far away. An imaginary wavenumber is from DFT's curvature along a direction that the optimiser's model gave, so its size is roughly a lower limit. Stiff vibrations are the harmonic ones above 1300 cm⁻¹, of the atoms around the reacting bonds alone. A slab's gap and edges are those of the whole thin slab at its k-points, surface states and underside included, so they aren't the material's own. Where a molecule has no bound empty level, its LUMO is a state of its box. The dipole is the whole cell's, and is positive where its positive end is on top. Bader's charges are from VASP's smooth valence density, in basins that critic2 found, and in tests lay up to 0.23 e from those of our DFT code (about 6% of Si's, and 10% of H's). ", "in_order": [{"state": "the surface before the step", "is": "a minimum", "lengths_Å": {"N166–H168": 1.01, "H168–N134": 3.64}, "stiff_vibrations_per_cm": [1570, 3324, 3538, 3631], "bonded_neighbours_Å": {"N134": "H139 1.02, Si159 1.71, Si86 1.71", "N166": "H168 1.01, H167 1.01, Si159 1.72", "H168": "N166 1.01"}, "bader_charges_e": {"N134": -2.05, "N166": -1.66, "H168": 0.44}, "gap_eV": {"r²SCAN+rVV10": 3.65, "HSE06-D3(BJ)": 4.11}, "band_edges_from_the_vacuum_eV": {"r²SCAN+rVV10": {"highest_filled": -4.33, "lowest_empty": -0.68}, "HSE06-D3(BJ)": {"highest_filled": -4.95, "lowest_empty": -0.84}}, "dipole_e_Å": 0.68}, {"state": "the arriving gas", "is": "a molecule of WF₆", "lengths_Å": {"W169–F171": 1.84}, "bonded_neighbours_Å": {"W169": "F170 1.84, F171 1.84, F174 1.84, F173 1.84, F172 1.84, F175 1.84", "F171": "W169 1.84"}, "bader_charges_e": {"W169": 3.44, "F171": -0.57}, "homo_lumo_gap_eV": {"r²SCAN+rVV10": 5.91, "HSE06-D3(BJ)": 7.31}}, {"state": "the adsorbed complex", "is": "a minimum off the path, the lowest that was found with the gas whole, which may lie at another site", "energy_eV": -1.21, "lengths_Å": {"W169–F171": 1.9, "W169–N141": 2.38, "W169–N166": 2.39}, "stiff_vibrations_per_cm": [1575, 3387, 3449, 3524], "bonded_neighbours_Å": {"N141": "H145 1.02, H147 1.03, Si88 1.80, W169 2.38", "N166": "H168 1.02, H167 1.02, Si159 1.80, W169 2.39", "W169": "F173 1.89, F172 1.89, F174 1.90, F171 1.90, F175 1.90, F170 1.90, N141 2.38, N166 2.39", "F171": "W169 1.90"}, "bader_charges_e": {"N141": -1.59, "N166": -1.53, "W169": 3.31, "F171": -0.62, "sum over the atoms from the gas": -0.51}, "gap_eV": {"r²SCAN+rVV10": 1.24, "HSE06-D3(BJ)": 2.17}, "dipole_e_Å": -0.08, "other_bonds_since_the_reactants": "N141–W169 formed"}, {"state": "the path's start", "is": "a minimum", "energy_eV": -0.91, "lengths_Å": {"W169–N166": 2.33, "N166–H168": 1.02, "W169–F171": 1.9, "H168–F171": 2.32, "H168–N134": 2.77}, "other_bonds_since_the_reactants": "N163–W169 formed"}, {"state": "the saddle", "is": "a saddle", "energy_eV": -0.03, "lengths_Å": {"W169–N166": 2.14, "N166–H168": 1.21, "W169–F171": 2.59, "H168–F171": 1.21, "H168–N134": 3.11}, "angles_deg": {"H168–N166–W169": 85, "F171–W169–N166": 58}, "imaginary_wavenumber_per_cm": 370, "stiff_vibrations_per_cm": [1458, 1621, 3176, 3513], "bonded_neighbours_Å": {"N134": "H139 1.03, Si159 1.67, Si86 1.73", "N166": "H167 1.02, H168 1.21, Si159 1.75, W169 2.14", "H168": "N166 1.21, F171 1.21", "W169": "F175 1.86, F174 1.86, F172 1.87, F170 1.87, F173 1.90, N166 2.14, N163 2.29", "F171": "H168 1.21"}, "bader_charges_e": {"N134": -2.06, "N166": -1.65, "H168": 0.62, "W169": 3.24, "F171": -0.75}, "gap_eV": {"r²SCAN+rVV10": 0.74, "HSE06-D3(BJ)": 1.63}, "dipole_e_Å": 0.11, "other_bonds_since_the_reactants": "N163–W169 formed"}, {"state": "the path's end", "is": "a minimum", "energy_eV": -0.5, "lengths_Å": {"W169–N166": 2.05, "N166–H168": 1.61, "W169–F171": 3.7, "H168–F171": 0.98, "H168–N134": 3.3}, "stiff_vibrations_per_cm": [2837, 3229, 3506], "bonded_neighbours_Å": {"N134": "H139 1.03, Si159 1.67, Si86 1.73", "N166": "H167 1.02, Si159 1.74, W169 2.05", "H168": "F171 0.98", "W169": "F175 1.87, F174 1.87, F172 1.88, F173 1.88, F170 1.88, N166 2.05, N163 2.26", "F171": "H168 0.98"}, "bader_charges_e": {"N134": -2.06, "N166": -1.63, "H168": 0.74, "W169": 3.22, "F171": -0.82}, "gap_eV": {"r²SCAN+rVV10": 0.96, "HSE06-D3(BJ)": 1.85}, "dipole_e_Å": 0.04, "other_bonds_since_the_reactants": "N163–W169 formed"}, {"state": "the surface after the step", "is": "a minimum", "lengths_Å": {"W169–N166": 1.98}, "stiff_vibrations_per_cm": [3252, 3591], "bonded_neighbours_Å": {"N134": "H139 1.03, Si159 1.68, Si86 1.72", "N166": "H167 1.01, Si159 1.71, W169 1.98", "W169": "F173 1.87, F175 1.89, F174 1.89, F172 1.89, F170 1.91, N166 1.98, N163 2.27"}, "bader_charges_e": {"N134": -2.06, "N166": -1.62, "W169": 3.21}, "gap_eV": {"r²SCAN+rVV10": 1.43, "HSE06-D3(BJ)": 2.34}, "band_edges_from_the_vacuum_eV": {"r²SCAN+rVV10": {"highest_filled": -5.15, "lowest_empty": -3.72}, "HSE06-D3(BJ)": {"highest_filled": -5.74, "lowest_empty": -3.4}}, "dipole_e_Å": 0.0, "other_bonds_since_the_reactants": "N163–W169 formed"}, {"state": "the leaving gas", "is": "a molecule of HF", "lengths_Å": {"H168–F171": 0.92}, "stiff_vibrations_per_cm": [4057], "bonded_neighbours_Å": {"H168": "F171 0.92", "F171": "H168 0.92"}, "bader_charges_e": {"H168": 0.77, "F171": -0.77}, "homo_lumo_gap_eV": {"r²SCAN+rVV10": 9.71, "HSE06-D3(BJ)": 10.73}}]}, "structures": {"about": "Positions in Å of the reacting groups and the atoms that hold them, with the vacuum along +z. The slab is periodic in its plane, so two bonded atoms may be printed a cell apart. The minima and saddles are r²SCAN+rVV10's.", "the path's start": "Si86 1.50 9.84 13.01; N134 1.87 8.90 14.41; H139 1.90 7.90 14.12; Si159 2.08 9.20 16.03; N163 3.66 9.77 16.55; N166 2.33 7.62 16.79; H167 1.92 7.45 17.70; H168 2.17 6.81 16.20; W169 4.62 7.73 17.18; F170 5.92 9.09 17.22; F171 4.00 5.94 17.32; F172 4.34 7.72 15.29; F173 3.68 8.46 18.68; F174 6.13 6.80 16.42; F175 5.59 7.15 18.69", "the saddle": "Si86 1.51 9.83 13.00; N134 1.93 8.92 14.41; H139 1.89 7.91 14.19; Si159 2.00 9.32 16.02; N163 3.69 9.62 16.57; N166 1.93 7.89 17.04; H167 1.37 7.93 17.89; H168 1.94 6.75 16.64; W169 3.99 7.56 17.52; F170 5.67 8.37 17.62; F171 2.49 5.69 16.52; F172 4.13 7.41 15.66; F173 3.70 8.80 18.93; F174 5.09 6.06 17.48; F175 3.19 6.53 18.85", "the path's end": "Si86 1.51 9.82 13.02; N134 1.90 8.91 14.44; H139 1.86 7.91 14.23; Si159 1.92 9.36 16.05; N163 3.43 10.22 16.48; N166 2.36 8.07 17.14; H167 1.82 7.91 17.98; H168 2.32 6.53 16.68; W169 4.34 8.45 17.55; F170 5.77 9.65 17.32; F171 2.28 5.56 16.51; F172 4.42 7.99 15.73; F173 3.93 9.66 18.92; F174 5.77 7.24 17.57; F175 3.86 7.28 18.92"}, "run_times": ["search for the lowest product with the learned potential PET-MAD and D3(BJ), 5 runs (164 to 175 atoms): 487 to 953 s each on 16 vCPUs (AMD EPYC, Intel Xeon).", "first guesses at the step's saddles with the learned potential PET-MAD and D3(BJ), 5 runs (164 to 175 atoms): 473 to 1,238 s each on 16 vCPUs (AMD EPYC, Intel Xeon).", "relaxations with a learned potential, and not DFT, 6 runs (162 to 175 atoms): 24 to 50 s each on one shared H100.", "checks of the proposed structures with the learned potential PET-MAD and D3(BJ), 6 runs (164 to 175 atoms): 46 to 893 s each on 8 vCPUs (AMD EPYC, Intel Xeon).", "search for the step's paths with the learned potential PET-MAD and D3(BJ) (175 atoms): 10,894 s on 16 vCPUs (AMD EPYC).", "searches for saddles and their ends with a learned potential, and not DFT, 3 runs (175 atoms): 63 to 346 s each on one shared H100.", "single points of a molecule or a capped cluster in HSE06-D3(BJ), ωB97M-V, r²SCAN+rVV10, in a triple-zeta basis, in PySCF, 3 runs (2 to 21 atoms): 6 to 122 s each on 8 vCPUs (AMD EPYC, Intel Xeon).", "single points of a molecule or a capped cluster in HSE06-D3(BJ), ωB97M-V, r²SCAN+rVV10, in a triple-zeta basis, in PySCF, 4 runs (26 to 28 atoms): 350 to 488 s each on 16 vCPUs (AMD EPYC)."]}